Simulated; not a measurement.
{"material": "P2₁/m MoTe₂(001) on Cmcm NiB(010)", "family": "joints between two conductors", "design": {"substrate": "NiB", "film": "MoTe2 P2_1/m", "fit": 1}, "method": "One abrupt interface between two stoichiometric slabs in vacuum, at 0 K, with the film strained to the substrate. Indices are on the axes of each space group's standard setting. Each crystal was relaxed beforehand in r²SCAN+rVV10 in VASP. The learned potential PET-MAD ranked its faces and endings, and with D3 chose the arrangement, and but for magnetic metals and some other magnets set the film's thinning and inner displacements and each slab's far face, which DFT holds as they are. r²SCAN+rVV10 in our DFT code (PAW, 480 eV, dipole correction) relaxed up to 6 Å on each side of the interface, and the same atoms of each slab alone, for up to three pairs of endings. The values are those of the pair with the highest work of separation less the cost of its two cuts, which is the potential's less what the bare slabs gain in DFT.", "check_against_measurements": {"summary": "The works were compared with published values for 30 pairs. The 6 pairs of solid elements, whose values rest on estimated surface energies, were 0.27 J/m² off (root mean square), but the 24 of a metal on a carbide, nitride or boride, mostly measured as liquid drops and then raised by 28% (the median by which the solid metals' calculated surface energies exceed their liquids' measured surface tensions), were 1.3 J/m² too high on average, and their differences hardly beat predicting none (1.15 against 1.26 J/m²). The work functions of 41 faces, nearly all of elements, were 0.31 eV off, and 0.11 eV too low on average. Works between other compounds, and the distance, are unchecked. About a fifth of the library was added after this comparison: most of its magnets, ordered alloys and semimetals, every crystal of over 24 atoms, and those with Pr, Nd or a noble gas.", "properties": {"work of separation": {"bar": "missed, with an error in a change of 1.18 J/m², against a bar of 0.45 and 1.44 for predicting no change", "least_change_taken_as_resolved": "1.45 J/m²"}, "contact potential": {"bar": "missed, with an error in a change of 0.41 eV, against a bar of 0.30 and 0.82 for predicting no change", "least_change_taken_as_resolved": "0.45 eV"}}}, "warnings": ["Nothing tests how far the two crystals would react in time, or whether this interface could be grown. Other faces, endings or oxygen contents can give very different values."], "caution": "Some of these results are doubtful; see the notes after them.", "substrate": {"formula": "NiB", "space_group": "Cmcm", "lattice_lengths_A": [2.908, 7.304, 2.959], "face": "(010)", "cells_in_the_ending": 1, "outer_planes_before_relaxing": "Ni, B at 0.6 Å, B at 1.6 Å, Ni at 2.1 Å", "on_the_relaxed_bare_face": "each element's outermost atom lies at a depth of 0.0 Å for Ni and 0.4 Å for B", "bare_work_function_eV": 5.16}, "film": {"formula": "MoTe2", "space_group": "P2_1/m", "lattice_lengths_A": [6.331, 3.497, 14.167], "face": "(001)", "cells_in_the_ending": 1, "outer_planes_before_relaxing": "Te, Te at 0.6 Å, Mo₂ at 2.1 Å", "on_the_relaxed_bare_face": "each element's outermost atom lies at a depth of 0.0 Å for Te and 2.0 Å for Mo", "note": "The lattice lengths are the unstrained crystal's, and the bare levels the strained film's.", "bare_work_function_eV": 4.7}, "fit": "6 cells of MoTe₂(001) on 15 of NiB(010), with [130] along [40-1], in 129.1 Å² and 252 atoms; the film is strained by −0.5% and −2.3% in the plane and +2.5% along its normal", "values": {"work_of_separation_J_per_m2": 0.74, "shortest_distance_across_A": 2.52, "contact_potential_eV": -0.46}, "standard_errors": {"contact_potential_eV": 0.01}, "definitions": {"work_of_separation_J_per_m2": "The energy to part the interface into two relaxed slabs, with the film still strained.", "shortest_distance_across_A": "The shortest distance between an atom of the substrate and one of the film.", "contact_potential_eV": "The film's work function less the substrate's, on the bare faces that join.", "standard_errors": "Rough allowances for tied endings, a field in a slab, charge in r²SCAN's bands or a semimetal's gap on the k-mesh. They aren't statistical, and leave out the method's own error."}, "search": ["the learned potential PET-MAD, with D3's dispersion, relaxed 32 placings of 2 pairs of endings, and has a work of separation of 0.99 J/m² for this one", "NiB ends, before relaxing and in one cell of its face, in Ni, B at 0.6 Å, B at 1.6 Å, Ni at 2.1 Å", "MoTe₂ ends, before relaxing and in one cell of its face, in Te, Te at 0.6 Å, Mo₂ at 2.1 Å"], "other_endings": ["in the same DFT with MoTe₂ ending in another arrangement of the same planes, which ranks 0.00 J/m² behind: contact potential −0.48 eV and work of separation 0.74 J/m², with a bare work function of 4.68 eV for MoTe₂ and Te–Ni nearest across (its joined cell's furthest atom, of Te, moved 0.41 Å)", "another pair of endings ties with the first, in this ranking or in the potential's alone, so its values could have come first"], "bonding": "shortest distance across 2.52 Å (Te–Ni, the film's atom first); contacts within 1.17 times their covalent radii and 0.7 Å of both atoms' shortest: Te–Ni 10.8 per nm² at 2.52–3.01 Å", "structure": {"cell_A": [[-11.632, -2.959, 0.0], [-2.908, -11.836, 0.0], [0.0, 0.0, 35.84]], "symbols": "Ni B B Ni Ni B B Ni Ni B B Ni Ni B B Ni Ni B B Ni Ni B B Ni Ni B B Ni Ni B B Ni Ni B B Ni Ni B B Ni Ni B B Ni Ni B B Ni Ni B B Ni Ni B B Ni Ni B B Ni Ni B B Ni Ni B B Ni Ni B B Ni Ni B B Ni Ni B B Ni Ni B B Ni Ni B B Ni Ni B B Ni Ni B B Ni Ni B B Ni Ni B B Ni Ni B B Ni Ni B B Ni Ni B B Ni Ni B B Ni Ni B B Ni Ni B B Ni Ni B B Ni Ni B B Ni Ni B B Ni Ni B B Ni Ni B B Ni Ni B B Ni Ni B B Ni Ni B B Ni Ni B B Ni Ni B B Ni Ni B B Ni Ni B B Ni Ni B B Ni Te Te Mo Mo Te Te Te Te Mo Mo Te Te Te Te Mo Mo Te Te Te Te Mo Mo Te Te Te Te Mo Mo Te Te Te Te Mo Mo Te Te Te Te Mo Mo Te Te Te Te Mo Mo Te Te Te Te Mo Mo Te Te Te Te Mo Mo Te Te Te Te Mo Mo Te Te Te Te Mo Mo Te Te", "substrate_atoms": 180, "positions_from_the_learned_potential_A": [[-8.72, -11.09, 6.52], [-10.18, -9.62, 6.93], [-10.18, -11.1, 7.96], [-11.63, -9.62, 8.56], [-10.18, -11.1, 10.05], [-11.63, -9.62, 10.61], [-11.63, -11.1, 11.61], [-10.17, -9.61, 12.17], [-8.73, -11.08, 13.66], [-10.13, -9.61, 14.29], [-10.16, -11.08, 15.27], [-11.59, -9.59, 15.7], [-8.72, -8.14, 6.52], [-10.18, -6.66, 6.93], [-10.18, -8.14, 7.96], [-11.63, -6.66, 8.56], [-10.18, -8.14, 10.05], [-11.63, -6.66, 10.61], [-11.63, -8.14, 11.61], [-10.17, -6.66, 12.17], [-8.69, -8.12, 13.67], [-10.17, -6.66, 14.27], [-10.11, -8.12, 15.22], [-11.65, -6.74, 15.73], [-8.72, -5.18, 6.52], [-10.18, -3.7, 6.93], [-10.18, -5.18, 7.96], [-11.63, -3.7, 8.56], [-10.18, -5.18, 10.05], [-11.63, -3.7, 10.61], [-11.64, -5.18, 11.61], [-10.19, -3.71, 12.17], [-8.73, -5.18, 13.66], [-10.22, -3.71, 14.29], [-10.23, -5.19, 15.23], [-11.68, -3.78, 15.79], [-5.81, -11.09, 6.52], [-7.27, -9.62, 6.93], [-7.27, -11.1, 7.96], [-8.73, -9.62, 8.56], [-7.27, -11.1, 10.05], [-8.72, -9.62, 10.61], [-8.72, -11.09, 11.61], [-7.26, -9.61, 12.17], [-5.82, -11.1, 13.66], [-7.26, -9.59, 14.28], [-7.28, -11.07, 15.22], [-8.67, -9.56, 15.78], [-5.81, -8.14, 6.52], [-7.27, -6.66, 6.93], [-7.27, -8.14, 7.96], [-8.73, -6.66, 8.56], [-7.27, -8.14, 10.05], [-8.72, -6.66, 10.61], [-8.72, -8.13, 11.61], [-7.26, -6.65, 12.17], [-5.82, -8.12, 13.67], [-7.23, -6.64, 14.29], [-7.25, -8.11, 15.29], [-8.69, -6.56, 15.72], [-5.81, -5.18, 6.52], [-7.27, -3.7, 6.93], [-7.27, -5.18, 7.96], [-8.73, -3.7, 8.56], [-7.27, -5.18, 10.05], [-8.72, -3.7, 10.61], [-8.72, -5.18, 11.61], [-7.27, -3.7, 12.17], [-5.79, -5.17, 13.69], [-7.29, -3.69, 14.27], [-7.22, -5.16, 15.23], [-8.77, -3.73, 15.72], [-5.81, -2.22, 6.52], [-10.18, -12.57, 6.93], [-7.27, -2.22, 7.96], [-11.63, -12.58, 8.56], [-7.27, -2.22, 10.05], [-11.63, -12.58, 10.61], [-8.73, -2.22, 11.61], [-10.18, -12.58, 12.17], [-5.83, -2.22, 13.67], [-10.19, -12.56, 14.29], [-7.31, -2.21, 15.23], [-11.64, -12.58, 15.75], [-2.91, -11.09, 6.52], [-4.36, -9.62, 6.93], [-4.36, -11.1, 7.96], [-5.82, -9.62, 8.56], [-4.36, -11.1, 10.05], [-5.82, -9.62, 10.61], [-5.82, -11.1, 11.61], [-4.36, -9.62, 12.17], [-2.91, -11.12, 13.67], [-4.36, -9.62, 14.25], [-4.36, -11.12, 15.21], [-5.8, -9.6, 15.72], [-2.91, -8.14, 6.52], [-4.36, -6.66, 6.93], [-4.36, -8.14, 7.96], [-5.82, -6.66, 8.56], [-4.36, -8.14, 10.05], [-5.82, -6.66, 10.61], [-5.81, -8.14, 11.61], [-4.36, -6.65, 12.17], [-2.9, -8.14, 13.66], [-4.37, -6.64, 14.28], [-4.37, -8.13, 15.22], [-5.77, -6.63, 15.8], [-2.91, -5.18, 6.52], [-4.36, -3.7, 6.93], [-4.36, -5.18, 7.96], [-5.82, -3.7, 8.56], [-4.36, -5.18, 10.05], [-5.82, -3.7, 10.61], [-5.81, -5.18, 11.61], [-4.36, -3.7, 12.18], [-2.93, -5.18, 13.68], [-4.36, -3.71, 14.3], [-4.36, -5.17, 15.31], [-5.83, -3.62, 15.75], [-2.91, -2.22, 6.52], [-7.27, -12.57, 6.93], [-4.36, -2.22, 7.96], [-8.73, -12.58, 8.56], [-4.36, -2.22, 10.05], [-8.72, -12.58, 10.61], [-5.82, -2.22, 11.61], [-7.27, -12.58, 12.17], [-2.91, -2.23, 13.68], [-7.29, -12.57, 14.26], [-4.35, -2.22, 15.22], [-8.73, -12.53, 15.72], [-11.63, -11.09, 6.52], [-13.09, -9.62, 6.93], [-13.08, -11.1, 7.96], [-2.91, -6.66, 8.56], [-13.09, -11.1, 10.05], [-2.91, -6.66, 10.61], [-2.91, -8.14, 11.61], [-13.08, -9.62, 12.17], [-11.61, -11.1, 13.66], [-13.06, -9.62, 14.26], [-13.05, -11.11, 15.2], [-2.9, -6.71, 15.72], [-11.63, -8.14, 6.52], [-1.45, -3.7, 6.93], [-1.45, -5.18, 7.96], [-2.91, -3.7, 8.56], [-1.46, -5.18, 10.05], [-2.91, -3.7, 10.61], [-2.91, -5.18, 11.61], [-1.46, -3.7, 12.17], [-11.62, -8.13, 13.65], [-1.48, -3.71, 14.28], [-1.49, -5.19, 15.22], [-2.91, -3.74, 15.81], [-11.63, -5.18, 6.52], [-1.45, -0.74, 6.93], [-1.45, -2.22, 7.96], [-5.82, -12.58, 8.56], [-1.46, -2.22, 10.05], [-2.91, -0.74, 10.61], [-2.91, -2.22, 11.61], [-1.46, -0.75, 12.17], [-11.66, -5.2, 13.67], [-1.46, -0.77, 14.28], [-1.47, -2.25, 15.29], [-2.92, -0.75, 15.72], [-11.63, -14.05, 6.52], [-13.09, -12.57, 6.93], [-13.08, -14.05, 7.96], [-2.91, -9.62, 8.56], [-13.09, -14.06, 10.05], [-2.91, -9.62, 10.61], [-2.91, -11.1, 11.61], [-13.09, -12.58, 12.17], [-8.75, -2.23, 13.66], [-13.09, -12.6, 14.29], [-13.1, -14.08, 15.28], [-2.92, -9.66, 15.71], [-3.77, -5.67, 29.32], [-12.02, -9.6, 28.77], [-2.08, -4.89, 27.36], [-12.14, -11.91, 27.16], [-2.21, -7.2, 25.76], [-3.19, -3.74, 25.19], [-1.51, -5.45, 22.14], [-4.87, -4.5, 21.66], [-3.22, -6.21, 20.17], [-12.03, -9.59, 20.02], [-3.01, -3.91, 18.57], [-2.08, -7.38, 18.07], [-1.34, -3.2, 29.32], [-9.59, -7.14, 28.77], [-11.29, -5.39, 27.36], [-9.72, -9.44, 27.16], [-11.42, -7.7, 25.76], [-0.76, -1.27, 25.19], [-10.7, -5.97, 22.16], [-2.4, -2.0, 21.67], [-12.4, -6.7, 20.18], [-9.57, -7.14, 20.03], [-0.56, -1.41, 18.61], [-11.26, -7.88, 18.08], [-10.55, -3.7, 29.32], [-7.17, -4.67, 28.77], [-8.87, -2.92, 27.36], [-7.29, -6.98, 27.16], [-8.99, -5.23, 25.76], [-12.88, -13.6, 25.19], [-8.26, -3.53, 22.2], [-2.92, -11.37, 21.62], [-9.96, -4.26, 20.21], [-7.16, -4.76, 20.08], [-12.67, -13.77, 18.67], [-8.8, -5.43, 18.09], [-11.04, -13.07, 29.32], [-4.75, -2.2, 28.77], [-9.35, -12.29, 27.36], [-4.87, -4.51, 27.16], [-6.57, -2.77, 25.76], [-10.46, -11.14, 25.19], [-8.73, -12.88, 22.2], [-12.16, -11.88, 21.63], [-10.42, -13.65, 20.25], [-4.64, -2.2, 20.08], [-10.32, -11.38, 18.68], [-6.34, -3.05, 18.21], [-8.61, -10.6, 29.32], [-5.23, -11.57, 28.77], [-6.93, -9.83, 27.36], [-2.45, -2.05, 27.16], [-7.05, -12.14, 25.76], [-8.03, -8.67, 25.19], [-6.32, -10.4, 22.16], [-9.74, -9.44, 21.63], [-8.02, -11.18, 20.22], [-5.19, -11.57, 20.03], [-7.95, -8.93, 18.62], [-6.89, -12.39, 18.11], [-6.19, -8.13, 29.32], [-2.81, -9.11, 28.77], [-4.51, -7.36, 27.36], [-2.93, -11.42, 27.16], [-4.63, -9.67, 25.76], [-5.61, -6.2, 25.19], [-3.93, -7.92, 22.14], [-7.31, -7.01, 21.66], [-5.62, -8.71, 20.17], [-2.8, -9.08, 20.01], [-5.51, -6.45, 18.57], [-4.48, -9.9, 18.06]], "relaxed_positions_A": [[-8.72, -11.09, 6.52], [-10.18, -9.62, 6.93], [-10.18, -11.1, 7.96], [-11.63, -9.62, 8.56], [-10.18, -11.1, 10.05], [-11.63, -9.62, 10.61], [-11.63, -11.1, 11.61], [-10.16, -9.61, 12.19], [-8.73, -11.09, 13.67], [-10.11, -9.62, 14.3], [-10.15, -11.08, 15.31], [-11.55, -9.59, 15.73], [-8.72, -8.14, 6.52], [-10.18, -6.66, 6.93], [-10.18, -8.14, 7.96], [-11.63, -6.66, 8.56], [-10.18, -8.14, 10.05], [-11.63, -6.66, 10.61], [-11.63, -8.14, 11.62], [-10.17, -6.66, 12.2], [-8.68, -8.13, 13.67], [-10.16, -6.66, 14.29], [-10.1, -8.13, 15.24], [-11.64, -6.72, 15.76], [-8.72, -5.18, 6.52], [-10.18, -3.7, 6.93], [-10.18, -5.18, 7.96], [-11.63, -3.7, 8.56], [-10.18, -5.18, 10.05], [-11.63, -3.7, 10.61], [-11.64, -5.18, 11.62], [-10.19, -3.72, 12.2], [-8.72, -5.18, 13.68], [-10.23, -3.71, 14.32], [-10.22, -5.2, 15.25], [-11.7, -3.8, 15.85], [-5.81, -11.09, 6.52], [-7.27, -9.62, 6.93], [-7.27, -11.1, 7.96], [-8.73, -9.62, 8.56], [-7.27, -11.1, 10.05], [-8.72, -9.62, 10.61], [-8.73, -11.1, 11.61], [-7.27, -9.62, 12.19], [-5.82, -11.1, 13.67], [-7.25, -9.59, 14.3], [-7.28, -11.08, 15.23], [-8.65, -9.54, 15.83], [-5.81, -8.14, 6.52], [-7.27, -6.66, 6.93], [-7.27, -8.14, 7.96], [-8.73, -6.66, 8.56], [-7.27, -8.14, 10.05], [-8.72, -6.66, 10.61], [-8.72, -8.13, 11.61], [-7.25, -6.64, 12.19], [-5.81, -8.13, 13.68], [-7.2, -6.65, 14.3], [-7.22, -8.11, 15.31], [-8.66, -6.61, 15.76], [-5.81, -5.18, 6.52], [-7.27, -3.7, 6.93], [-7.27, -5.18, 7.96], [-8.73, -3.7, 8.56], [-7.27, -5.18, 10.05], [-8.72, -3.7, 10.61], [-8.73, -5.18, 11.62], [-7.27, -3.7, 12.19], [-5.78, -5.17, 13.68], [-7.28, -3.69, 14.29], [-7.21, -5.16, 15.24], [-8.76, -3.74, 15.75], [-5.81, -2.22, 6.52], [-10.18, -12.57, 6.93], [-7.27, -2.22, 7.96], [-11.63, -12.58, 8.56], [-7.27, -2.22, 10.05], [-11.63, -12.58, 10.61], [-8.73, -2.22, 11.61], [-10.18, -12.58, 12.19], [-5.83, -2.23, 13.67], [-10.2, -12.56, 14.3], [-7.31, -2.22, 15.25], [-11.65, -12.59, 15.77], [-2.91, -11.09, 6.52], [-4.36, -9.62, 6.93], [-4.36, -11.1, 7.96], [-5.82, -9.62, 8.56], [-4.36, -11.1, 10.05], [-5.82, -9.62, 10.61], [-5.82, -11.1, 11.61], [-4.36, -9.62, 12.19], [-2.9, -11.12, 13.67], [-4.35, -9.64, 14.26], [-4.36, -11.14, 15.23], [-5.78, -9.63, 15.76], [-2.91, -8.14, 6.52], [-4.36, -6.66, 6.93], [-4.36, -8.14, 7.96], [-5.82, -6.66, 8.56], [-4.36, -8.14, 10.05], [-5.82, -6.66, 10.61], [-5.82, -8.14, 11.61], [-4.36, -6.66, 12.19], [-2.89, -8.14, 13.68], [-4.36, -6.65, 14.3], [-4.37, -8.14, 15.23], [-5.76, -6.62, 15.88], [-2.91, -5.18, 6.52], [-4.36, -3.7, 6.93], [-4.36, -5.18, 7.96], [-5.82, -3.7, 8.56], [-4.36, -5.18, 10.05], [-5.82, -3.7, 10.61], [-5.81, -5.18, 11.61], [-4.36, -3.7, 12.19], [-2.92, -5.18, 13.68], [-4.34, -3.72, 14.31], [-4.36, -5.18, 15.32], [-5.83, -3.65, 15.79], [-2.91, -2.22, 6.52], [-7.27, -12.57, 6.93], [-4.36, -2.22, 7.96], [-8.73, -12.58, 8.56], [-4.36, -2.22, 10.05], [-8.72, -12.58, 10.61], [-5.82, -2.22, 11.61], [-7.27, -12.58, 12.19], [-2.91, -2.23, 13.68], [-7.29, -12.58, 14.27], [-4.35, -2.24, 15.24], [-8.74, -12.57, 15.73], [-11.63, -11.09, 6.52], [-13.09, -9.62, 6.93], [-13.08, -11.1, 7.96], [-2.91, -6.66, 8.56], [-13.09, -11.1, 10.05], [-2.91, -6.66, 10.61], [-2.9, -8.14, 11.61], [-13.08, -9.62, 12.19], [-11.6, -11.1, 13.67], [-13.05, -9.63, 14.29], [-13.05, -11.12, 15.23], [-2.89, -6.7, 15.77], [-11.63, -8.14, 6.52], [-1.45, -3.7, 6.93], [-1.45, -5.18, 7.96], [-2.91, -3.7, 8.56], [-1.46, -5.18, 10.05], [-2.91, -3.7, 10.61], [-2.91, -5.18, 11.62], [-1.46, -3.71, 12.19], [-11.61, -8.13, 13.67], [-1.49, -3.72, 14.31], [-1.48, -5.2, 15.24], [-2.91, -3.75, 15.88], [-11.63, -5.18, 6.52], [-1.45, -0.74, 6.93], [-1.45, -2.22, 7.96], [-5.82, -12.58, 8.56], [-1.46, -2.22, 10.05], [-2.91, -0.74, 10.61], [-2.91, -2.22, 11.61], [-1.46, -0.75, 12.19], [-11.66, -5.19, 13.68], [-1.46, -0.79, 14.3], [-1.49, -2.26, 15.32], [-2.94, -0.76, 15.76], [-11.63, -14.05, 6.52], [-13.09, -12.57, 6.93], [-13.08, -14.05, 7.96], [-2.91, -9.62, 8.56], [-13.09, -14.06, 10.05], [-2.91, -9.62, 10.61], [-2.9, -11.1, 11.61], [-13.08, -12.58, 12.19], [-8.75, -2.23, 13.68], [-13.08, -12.61, 14.3], [-13.11, -14.09, 15.32], [-2.92, -9.67, 15.73], [-4.25, -5.21, 29.4], [-12.5, -9.14, 28.85], [-2.57, -4.43, 27.44], [-12.63, -11.45, 27.24], [-2.69, -6.74, 25.84], [-3.67, -3.28, 25.27], [-1.54, -5.42, 22.15], [-4.91, -4.48, 21.6], [-3.23, -6.21, 20.19], [-12.05, -9.57, 20.01], [-3.05, -3.87, 18.59], [-2.13, -7.35, 18.09], [-1.83, -2.74, 29.4], [-10.08, -6.67, 28.85], [-11.78, -4.93, 27.44], [-10.2, -8.98, 27.24], [-11.9, -7.24, 25.84], [-1.25, -0.81, 25.27], [-10.74, -5.94, 22.17], [-2.42, -2.0, 21.63], [-12.4, -6.69, 20.18], [-9.61, -7.12, 20.01], [-0.58, -1.37, 18.59], [-11.3, -7.86, 18.06], [-11.04, -3.23, 29.4], [-7.66, -4.21, 28.85], [-9.35, -2.46, 27.44], [-7.78, -6.52, 27.24], [-9.48, -4.77, 25.84], [-13.36, -13.14, 25.27], [-8.32, -3.48, 22.2], [-2.94, -11.38, 21.59], [-9.97, -4.26, 20.2], [-7.22, -4.72, 20.06], [-12.7, -13.74, 18.68], [-8.83, -5.41, 18.05], [-11.52, -12.6, 29.4], [-5.23, -1.74, 28.85], [-9.84, -11.83, 27.44], [-5.36, -4.05, 27.24], [-7.05, -2.3, 25.84], [-10.94, -10.67, 25.27], [-8.78, -12.83, 22.22], [-12.17, -11.87, 21.6], [-10.43, -13.64, 20.25], [-4.68, -2.15, 20.07], [-10.34, -11.34, 18.69], [-6.35, -3.02, 18.18], [-9.1, -10.14, 29.4], [-5.72, -11.11, 28.85], [-7.41, -9.36, 27.44], [-2.93, -1.59, 27.24], [-7.54, -11.67, 25.84], [-8.52, -8.21, 25.27], [-6.38, -10.37, 22.18], [-9.76, -9.42, 21.58], [-8.03, -11.17, 20.22], [-5.22, -11.55, 20.03], [-7.98, -8.9, 18.61], [-6.88, -12.36, 18.1], [-6.67, -7.67, 29.4], [-3.29, -8.65, 28.85], [-4.99, -6.9, 27.44], [-3.42, -10.96, 27.24], [-5.11, -9.21, 25.84], [-6.09, -5.74, 25.27], [-3.98, -7.9, 22.15], [-7.34, -6.99, 21.61], [-5.64, -8.71, 20.19], [-2.83, -9.07, 20.02], [-5.54, -6.41, 18.6], [-4.51, -9.87, 18.07]], "largest_force_eV_per_A": 0.066}, "notes_on_the_results": {"warnings": ["MoTe₂ has few states at its Fermi level, which its faces, strain or doping can therefore move, and it's calculated without spin–orbit coupling."]}, "run_times": ["structure search with the learned potential PET-MAD and D3 (252 atoms): 248 s on 16 vCPUs (Intel Xeon).", "r²SCAN+rVV10 relaxation of a slab in our DFT code, 5 runs (72 to 252 atoms): 58 to 1,023 s each on 16 vCPUs (AMD EPYC).", "r²SCAN+rVV10 single point of a slab in our DFT code, 2 runs (252 atoms): 366 to 395 s each on 60 vCPUs (Intel Xeon).", "r²SCAN+rVV10 single point of a slab in our DFT code, 3 runs (72 to 180 atoms): 98 to 314 s each on 16 vCPUs (AMD EPYC)."]}